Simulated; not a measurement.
{"formula": "Rb2Zn2AsP", "space_group": "P-6m2", "property": "point defect", "of": {"defect": "Rb vacancy"}, "method": {"name": "r²SCAN+rVV10 supercell at one k-point, searched from several starting structures in PBEsol, corrected for its size, and set against HSE06's band edges", "program": "VASP 6.6.1, with our DFT code for the band edges and the permittivity, and pydefect 0.10.1 for the correction"}, "notes": ["Charges from +1 to −1 were calculated, in a supercell of 54 atoms whose images lie 10.8 Å apart. There, at one mean-value k-point, away from Γ, VASP relaxed five defect structures with PBEsol, and then, with r²SCAN+rVV10, the best at each charge that the defect held. A relaxation stops, often at its first step in the second functional, once it is predicted to gain under 4 meV more in the first or 8 meV in the second, and that gain is counted. One that runs out of steps may have up to 50 meV left. The size correction (after Kumagai and Oba) uses a static permittivity of 6.7 to 13.0 by axis."], "caution": "The crystal's structure or ground state is in some doubt; see the notes after the results.", "values": {"host_band_gap_eV": 1.18, "stable_charges": [0, -1], "transition_levels": [{"charges": "0/-1", "above_valence_band_eV": 0.05, "below_conduction_band_eV": 1.13, "kind": "shallow acceptor"}], "formation_energy_with_fermi_level_at_valence_band_top_eV": {"0": 1.11, "-1": 1.16}, "formation_energy_with_fermi_level_in_mid_gap_eV": 0.57, "growth_for_these_energies": {"favours_the_defect": "most", "chemical_potentials_from_elements_at_0_K_eV": {"Rb": -1.02}, "in_equilibrium_with": ["the phases into which the crystal would decompose, in its place", "solid RbZnP (structure by analogy)", "solid ZnP₂ from the Materials Project", "solid Rb₂Zn₅P₄ (structure by analogy)"]}, "opposite_growth": {"chemical_potentials_from_elements_at_0_K_eV": {"Rb": -0.26}, "in_equilibrium_with": ["the phases into which the crystal would decompose, in its place", "solid RbZnAs (structure by analogy)", "solid RbZn₁₃ from the Materials Project", "solid Rb₄ZnAs₂ (structure by analogy)"], "adds_to_formation_energy_eV": 0.76}}, "structure": {"cell": {"a": 4.144, "c": 10.777}, "sites": [["Rb", "2g", 0, 0, 0.2472], ["Zn", "1c", "1/3", "2/3", 0], ["Zn", "1f", "2/3", "1/3", 0.5], ["As", "1d", "1/3", "2/3", 0.5], ["P", "1e", "2/3", "1/3", 0]], "relaxed_in": "r²SCAN+rVV10", "starting_structure": "a calculated one from the Open Quantum Materials Database"}, "ground_state": {"method": "r²SCAN+rVV10", "program": "our DFT code", "energy_above_hull_meV_per_atom": 7, "magnetic_order": "none"}, "notes_on_the_results": {"notes": ["Aligned by the mean electrostatic potential, HSE06's valence-band top lies 0.23 eV below r²SCAN+rVV10's, and its conduction-band bottom 0.14 eV above r²SCAN+rVV10's, whose gap is 0.81 eV with the supercell's settings. Unless it is said below, a deep level stays put while those edges move, so its depth changes by that edge's shift.", "The level (0/−1) is shallow: no deeper state of its hole was found by a search that began in PBEsol, and a hydrogen-like model with a calculated band mass of 0.38 free-electron masses binds it by roughly 0.047 eV.", "At a charge of −1, its 6 nearest Zn (at first 3.58 to 3.63 Å away) move by under 0.05 Å on average, its 3 nearest P (at first 3.58 Å away) move about 0.1 Å outwards, its 3 nearest As (at first 3.63 Å away) move about 0.1 Å outwards, and its 6 nearest Rb (at first 4.14 Å away) move about 0.15 Å inwards.", "These energies put the crystal 7 meV per atom above its competing phases of other formulas, which is within the functional's error, so it is taken as level with them, which narrows the chemical potentials' range or fixes them.", "With the Fermi level less than 0.02 eV below the conduction-band bottom its energy is below zero, so it would form until it had pushed the Fermi level back.", "The remaining notes are on the crystal's structure and ground state.", "At its size, the gap in r²SCAN+rVV10 is typically 20 to 40% too narrow, by our tests, and can be under half the real one."], "on_the_method": {"known_error": "This sort of defect wasn't checked systematically, but donors' levels deeper than 0.1 eV were 0.4 eV from measured ones on average, and anion vacancies' 0.6 eV; formation energies were 0.5 eV off for Schottky and Frenkel pairs, nearly all in halides, and a like calculation of neutral oxygen vacancies was 0.8 eV off."}}, "run_times": {"this_property": ["Our DFT code, r²SCAN single point, 2 runs (6 atoms): 12 s (324 k-points) and 13 s (108 k-points) on 4 vCPUs (Intel Xeon).", "Our DFT code, r²SCAN single point with band energies, 3 runs (6 atoms): from 11 s (192 k-points, bands at 3 k-points) to 33 s (192 k-points, bands at 87 k-points) on 4 vCPUs (Intel Xeon), summing to 56 s.", "Our DFT code, HSE06 single point with band energies (6 atoms, 147 k-points, bands at 1 k-point): 38 s on 16 vCPUs (Intel Xeon).", "Our DFT code, r²SCAN DFPT Γ-point phonons, permittivity and Born charges with their ground state (6 atoms, 192 k-points, 3,200-point k-mesh for the density and further k-points of its own for the field's response): 1.7 min on 16 vCPUs (Intel Xeon).", "pydefect, finite-size charge corrections, 4 runs: 2 s each on 4 vCPUs (AMD EPYC), summing to 8 s.", "Its runs, timed or not, include those on the perfect crystal, and any on an element, but not those behind its hull of competing phases."]}}